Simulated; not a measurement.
{"formula": "Rb3HPo", "space_group": "Pm-3m", "property": "orbital make-up of the electronic states", "method": {"name": "r²SCAN+rVV10, with Löwdin's projections of the states", "program": "our DFT code", "known_error": "In our tests on 61 crystals, our DFT code and VASP agreed within 0.05 eV on a centre and 1 point on a share nine times in ten, but another choice of orbitals often changes a share by 10 to 60% of itself, and typically moves a centre by 0.1 eV, or by 0.3 for an early metal's d and 0.7 for a metal's p."}, "notes": ["Our DFT code projects the states on free atoms' orbitals, made orthogonal by Löwdin's method, and our own script averages over energy, so counts and shares are approximate.", "A shell's centre is the mean energy of the middle 80% of its filled states, over all its element's atoms, and its marks are the means around their 10% and 90% points. Its count includes its share of the bonds, so a formally empty shell has one too.", "Energies are from the valence-band top, and states are counted down to −12 eV, or −17 for Rb 4p and Po 6p. A shell may have gaps between its marks, so its centre is a mean and needn't be a level. Weight in a distant band can pull a mark far out, and the centre too.", "The shares of the highest filled and the lowest empty state are means over any states that are degenerate with them. Those within 0.3 eV can differ, since a flatter band nearby can outweigh that state.", "These states are calculated without spin–orbit coupling, which would split Po 6p and Rb 4p.", "The remaining notes are on the crystal's structure and ground state.", "Nearly all the compounds of Po from which the hull is built are copies of like elements' compounds, so a missing competing phase is likelier than usual.", "Without spin–orbit coupling, the gap in r²SCAN+rVV10 of a compound of Pb, Bi or Po can be far wider than the real one, as it is in PbTe and Bi₂Te₃.", "With spin–orbit coupling a gap in r²SCAN+rVV10 is usually too narrow, so it needn't be nearer the real one than the gap without."], "caution": "Some of these results are doubtful; see the notes after them.", "structure": {"cell": {"a": 5.623}, "sites": [["Rb", "3c", 0, 0.5, 0.5], ["H", "1b", 0.5, 0.5, 0.5], ["Po", "1a", 0, 0, 0]], "relaxed_in": "r²SCAN+rVV10", "starting_structure": "a guess, made by putting other elements into another crystal's structure, with its cell estimated from like compounds, by learned potentials and a fit to DFT's volumes"}, "values": {"filled_shells": {"Rb 4p": {"electrons_per_atom": 6.0, "centre_eV": -11.25, "lower_mark_eV": -11.6, "upper_mark_eV": -11.0}, "H 1s": {"electrons_per_atom": 1.6, "centre_eV": -1.29, "lower_mark_eV": -2.1, "upper_mark_eV": -0.7}, "Po 6p": {"electrons_per_atom": 5.3, "centre_eV": -0.46, "lower_mark_eV": -0.8, "upper_mark_eV": -0.2}}, "shares_within_0.3_eV_of_the_valence_band_top_percent": {"Po 6p": 95, "the rest": 5}, "shares_within_0.3_eV_of_the_conduction_band_bottom_percent": {"H 1s": 13, "Po 6p": 3, "the rest": 84}, "shares_of_the_highest_filled_state_percent": {"Po 6p": 98, "the rest": 2}, "shares_of_the_lowest_empty_state_percent": {"H 1s": 15, "the rest": 85}}, "ground_state": {"method": "r²SCAN+rVV10", "program": "our DFT code", "energy_above_hull_meV_per_atom": 0, "magnetic_order": "none"}, "notes_on_the_results": {"notes": ["The highest energy at which Rb 4p holds most of the states is −10.99 eV, with no empty range between that and the next filled states.", "The rest of the states lies in shells that aren't named, such as most elements' outer s, or in no orbital, as between the atoms. At the conduction-band bottom it is so large that the named shells are a poor description. Most metals' empty p shells aren't projected on, so their neighbours' counts and shares take in part of that weight."]}, "run_times": {"this_property": ["Our DFT code, r²SCAN+rVV10 single point with density of states (5 atoms, 5×5×5 k-mesh, 10×10×10 k-mesh for the density of states): 23 s on 4 vCPUs (Intel Xeon)."]}}